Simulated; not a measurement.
{"formula": "NaMgHgF5", "space_group": "C2/c", "property": "Bader charges", "method": {"name": "r²SCAN, with Bader's analysis of the density", "program": "our DFT code", "known_error": "In our tests on over 100 crystals, our DFT code's and VASP's mean charges of an element differed by 0.01 e in the median, and by about 0.3 e at most, in perchlorates, where our DFT code's match a calculation with all the electrons."}, "notes": ["A Bader charge is not an oxidation state: in a salt it's usually smaller, and in an alloy it also counts how the atoms share the space.", "Our own script averages the atoms' charges, and gives any maximum of the density on a bond between two like atoms of a non-metal or metalloid to those atoms.", "The values leave out spin–orbit coupling.", "The remaining notes are on the crystal's structure and ground state.", "The gap of a halide in r²SCAN is typically 25 to 35% too narrow, by our tests.", "With spin–orbit coupling a gap in r²SCAN is usually too narrow, so it needn't be nearer the real one than the gap without."], "caution": "The crystal's structure or ground state is in some doubt; see the notes after the results.", "values": {"mean_charges_e": {"Na": 0.91, "Mg": 1.79, "Hg": 1.28, "F": -0.8}, "mean_basin_volumes_Å3": {"Na": 9.2, "Mg": 4.4, "Hg": 20.4, "F": 16.3}}, "structure": {"cell": {"a": 8.102, "b": 9.436, "c": 7.766, "beta": 128.67}, "sites": [["Na", "4e", 0, 0.3432, 0.25], ["Mg", "4a", 0, 0, 0], ["Hg", "4e", 0, 0.7116, 0.25], ["F", "4e", 0, 0.9584, 0.25], ["F", "8f", 0.0503, 0.208, 0.511], ["F", "8f", 0.1936, 0.4708, 0.7915]], "relaxed_in": "r²SCAN", "starting_structure": "a calculated one from the Alexandria database"}, "ground_state": {"method": "r²SCAN", "program": "our DFT code", "energy_above_hull_meV_per_atom": 88, "magnetic_order": "none"}, "notes_on_the_results": {"notes": ["The remaining notes are on the crystal's structure and ground state.", "The crystal's relaxation moved far from the starting structure."]}, "run_times": {"this_property": ["Our DFT code, r²SCAN single point with Bader charges (16 atoms, 160 k-points): 10 s on 16 vCPUs (Intel Xeon)."]}}